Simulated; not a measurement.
{"formula": "Gd2OsIrP2O2", "space_group": "P-4m2", "property": "plasma frequency and Fermi velocity", "method": {"name": "r²SCAN", "program": "The DFT code and BoltzTraP2 26.3.1", "known_error": "In our tests on 28 metals, its plasma frequencies missed the measured ones by 13% in the median and were mostly too high, most of all in the magnets Fe and FeSn, at 1.7 and 2.6 times the measured."}, "notes": ["BoltzTraP2 interpolated the bands from 661 irreducible k-points. The sums over the Fermi surface are at 300 K, without spin–orbit coupling. The plasma frequency is Drude's, unscreened. All electrons are taken to have one mean free path λ, which isn't calculated. Correlations that make electrons heavier are left out.", "These are the figures of the magnetic order that is given, and can change much with that order.", "The remaining notes are on the crystal's structure and ground state.", "r²SCAN can choose the wrong magnetic order in a metal."], "structure": {"cell": {"a": 3.98, "c": 8.079}, "sites": [["Gd", "2g", 0, 0.5, 0.3622], ["Os", "1a", 0, 0, 0], ["Ir", "1b", 0.5, 0.5, 0], ["P", "2g", 0, 0.5, 0.8481], ["O", "1c", 0.5, 0.5, 0.5], ["O", "1d", 0, 0, 0.5]], "relaxed_in": "r²SCAN", "starting_structure": "a calculated one from the Open Quantum Materials Database"}, "values": {"plasma_frequency_eV": 2.97, "rms_fermi_velocity_1e5_m_per_s": 6.19, "resistivity_times_mean_free_path_1e-16_ohm_m2": 34.5, "lowest_plasma_frequency_eV": 0.55, "highest_plasma_frequency_eV": 3.62, "resistivity_times_mean_free_path_along_best_axis_1e-16_ohm_m2": 23.3, "resistivity_times_mean_free_path_along_worst_axis_1e-16_ohm_m2": 997}, "ground_state": {"method": "r²SCAN", "program": "dft", "energy_above_hull_meV_per_atom": 0, "magnetic_order": "antiferromagnetic"}, "notes_on_the_results": {"notes": ["The plasma frequency is 3.62 eV in the ab plane and 0.55 along c, with a root mean square of 2.97. On their own k-mesh, these sums have 0.14 states per eV and atom at the Fermi level.", "The resistivity times λ is 23.3 × 10⁻¹⁶ Ω m² in the ab plane and 997 along c, with a harmonic mean of 34.5."]}, "run_times": {"this_property": ["r²SCAN single point with band energies, 5 runs (8 atoms, 648 k-points, spin-polarised): from 34 s (bands at 290 k-points) to 50 s (bands at 320 k-points) on 16 vCPUs (Intel Xeon), summing to 3.3 min.", "BoltzTraP2, band interpolation and Boltzmann transport, 3 runs (8 atoms, 4 bands): from 3 s (107 irreducible k-points) to 5 s (661 irreducible k-points) on 4 vCPUs (Intel Xeon), summing to 11 s.", "Together these used 54 vCPU-minutes."]}}